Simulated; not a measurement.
{"formula": "Sr2Ni3CuSn4", "space_group": "P-4m2", "property": "plasma frequency and Fermi velocity", "method": {"name": "r²SCAN", "program": "The DFT code and BoltzTraP2 26.3.1", "known_error": "In our tests on 28 metals, its plasma frequencies missed the measured ones by 13% in the median and were mostly too high, most of all in the magnets Fe and FeSn, at 1.7 and 2.6 times the measured."}, "notes": ["BoltzTraP2 interpolated the bands from 105 irreducible k-points. The sums over the Fermi surface are at 300 K, without spin–orbit coupling. The plasma frequency is Drude's, unscreened. All electrons are taken to have one mean free path λ, which isn't calculated. Correlations that make electrons heavier are left out."], "values": {"plasma_frequency_eV": 4.45, "rms_fermi_velocity_1e5_m_per_s": 5.72, "resistivity_times_mean_free_path_1e-16_ohm_m2": 14.9, "lowest_plasma_frequency_eV": 3.45, "highest_plasma_frequency_eV": 4.88, "resistivity_times_mean_free_path_along_best_axis_1e-16_ohm_m2": 12.0, "resistivity_times_mean_free_path_along_worst_axis_1e-16_ohm_m2": 29.1}, "structure": {"cell": {"a": 4.503, "c": 10.352}, "sites": [["Sr", "2g", 0, 0.5, 0.2436], ["Ni", "1a", 0, 0, 0], ["Ni", "2g", 0, 0.5, 0.6253], ["Cu", "1b", 0.5, 0.5, 0], ["Sn", "1c", 0.5, 0.5, 0.5], ["Sn", "1d", 0, 0, 0.5], ["Sn", "2g", 0, 0.5, 0.875]], "relaxed_in": "r²SCAN", "starting_structure": "a calculated one from the Alexandria database"}, "ground_state": {"method": "r²SCAN", "program": "dft", "energy_above_hull_meV_per_atom": 34, "magnetic_order": "none"}, "notes_on_the_results": {"notes": ["The plasma frequency is 4.88 eV in the ab plane and 3.45 along c, with a root mean square of 4.45. On their own k-mesh, these sums have 0.49 states per eV and atom at the Fermi level.", "The resistivity times λ is 12.0 × 10⁻¹⁶ Ω m² in the ab plane and 29.1 along c, with a harmonic mean of 14.9."]}, "run_times": {"this_property": ["r²SCAN single point with band energies (10 atoms, 216 k-points, bands at 50 k-points): 36 s on 4 vCPUs (AMD EPYC).", "r²SCAN single point with band energies, 2 runs (10 atoms, 216 k-points): 17 s (bands at 105 k-points) and 40 s (bands at 320 k-points) on 16 vCPUs (AMD EPYC).", "BoltzTraP2, band interpolation and Boltzmann transport, 2 runs (10 atoms, 8 bands): 5 s (50 irreducible k-points) and 5 s (105 irreducible k-points) on 4 vCPUs (AMD EPYC).", "Together these used 18 vCPU-minutes."]}}